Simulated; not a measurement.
{"material": "amorphous Hf₅₇Al₃₆Zr₇ oxide", "family": "amorphous high-κ oxides", "design": {"base": "Hf", "second": "Al", "second_percent": 36, "third": "Zr", "third_percent": 7, "fourth": null, "fourth_percent": 0, "nitrogen": 0}, "nominal_atomic_percent": {"Al": 12.77, "Hf": 20.21, "O": 64.54, "Zr": 2.48}, "method": "One cell of this glass, which learned potentials quenched from the melt and DFT then relaxed. One cell's values scatter about the glass's. Springs kept the hot anions from pairing. So fast a quench leaves more disorder than a real glass has, and the composition may really crystallise or unmix. VASP then calculated the cells in r²SCAN+rVV10 at one k-point, without spin. A cell counts as relaxed if no force is over 0.15 eV/Å. A learned potential proposes how the ions follow a strain or a field, and directions in which it slides are pinned. That can leave one cell's modulus a fifth too high. The moduli are Voigt's averages, an upper bound. Neighbours are counted within 1.32 times the cation's usual distance to its three nearest anions, and their means are over the cations. The mean bond length averages each kind of bond's median. The formation energy is from the elements' crystals and molecules, whose runs had their own cutoff and k-meshes, with no correction. The electrons' responses are plain r²SCAN's. The spectrum is of independent electrons on a finer mesh, with the empty bands raised by HSE06's shift. Tauc's line is fitted where α is 30,000 to 200,000 per cm, and no gap is given where it ends well below the cells' lowest transitions. The index is at 633 nm, from ε∞ in a finite field, with that spectrum's dispersion.", "check_against_measurements": {"summary": "Against measurements on dense films and bulk glasses of oxides and oxynitrides, this method's mean error, and its root-mean-square error in a change, were: density 1% low and 5% (45 cases); Young's modulus 18% low and 21% (29 cases); index 1% high and 3% (34 cases); dielectric constant κ 3% low and 37% (76 cases); Tauc gap 13% low and 23% (31 cases, and 1 with no value). Over amorphous materials of all sorts, they were 1% high and 2% for 50 bond lengths, and 1% high and 13% for 53 coordination numbers. No formation energy or thermal conductivity was compared.", "properties": {"density": {"bar": "met", "least_change_taken_as_resolved": "12%"}, "Young's modulus": {"bar": "missed, with an error in a change of 21% (23% among films), against a bar of 11% and 64% for predicting no change", "least_change_taken_as_resolved": "26%"}, "refractive index": {"bar": "missed, with an error in a change of 4.1% among films, against a bar of 3.5% and 19% for predicting no change", "least_change_taken_as_resolved": "7%"}, "dielectric constant κ": {"bar": "missed, with an error in a change of 37% (45% among films), against a bar of 15% and 90% for predicting no change", "least_change_taken_as_resolved": "57%"}, "Tauc gap": {"bar": "missed, with an error in a change of 23%, against a bar of 9% and 39% for predicting no change", "least_change_taken_as_resolved": "26%"}, "mean bond length": {"bar": "missed, with an error in a change of 2.7% among films, against a bar of 2% and 22% for predicting no change", "least_change_taken_as_resolved": "4%"}, "mean coordination number": {"bar": "missed, with an error in a change of 13% (15% among films), against a bar of 10% and 69% for predicting no change", "least_change_taken_as_resolved": "17%"}}}, "atoms_in_the_cell": {"Al": 12, "Hf": 20, "O": 64, "Zr": 3}, "density_g_per_cm3": 7.283, "youngs_modulus_gpa": 149.936, "mean_coordination": 5.743, "mean_bond_length_angstrom": 2.026, "formation_energy_ev_per_atom": -3.57, "bulk_modulus_gpa": 123.965, "shear_modulus_gpa": 57.738, "failures": [], "structure_from_the_learned_potential": {"cubic_cell_side_angstrom": 10.595, "positions_angstrom": {"Al": [[8.954, 5.488, 4.934], [4.649, 2.202, 8.959], [6.68, 5.466, 3.356], [10.052, 3.522, 7.246], [6.833, 7.011, 0.687], [6.362, 1.168, 3.002], [1.886, 1.951, 0.208], [5.904, 8.395, 8.825], [10.306, 6.368, 7.65], [10.26, 1.765, 3.634], [10.582, 7.972, 4.403], [9.58, 6.534, 2.116]], "Hf": [[5.938, 8.749, 3.649], [7.987, 2.565, 5.394], [1.009, 4.246, 1.879], [4.946, 3.235, 1.234], [2.927, 7.295, 7.482], [9.002, 8.677, 9.95], [8.344, 3.308, 1.418], [1.736, 5.057, 5.304], [2.892, 10.405, 9.055], [10.276, 0.176, 6.845], [2.591, 2.241, 6.973], [5.088, 4.398, 5.846], [8.25, 1.713, 8.839], [2.93, 2.039, 3.561], [3.76, 6.469, 2.491], [4.526, 5.262, 9.245], [5.972, 0.537, 6.495], [8.114, 8.362, 6.716], [1.426, 7.272, 10.364], [3.094, 9.69, 4.774]], "O": [[6.274, 1.324, 8.801], [2.313, 5.311, 3.265], [2.625, 7.814, 1.363], [0.134, 8.889, 0.351], [10.128, 1.9, 8.055], [8.67, 2.435, 3.25], [4.752, 9.667, 9.535], [1.16, 6.531, 6.731], [7.111, 8.129, 5.031], [1.492, 8.771, 4.082], [7.103, 0.889, 4.544], [1.208, 3.696, 6.793], [0.045, 0.461, 2.589], [6.027, 5.152, 7.528], [6.179, 10.16, 2.213], [4.089, 8.072, 3.771], [8.223, 0.169, 10.244], [2.512, 1.019, 5.285], [9.642, 3.958, 5.515], [0.588, 6.063, 1.117], [5.358, 3.546, 9.894], [10.113, 8.137, 2.729], [2.571, 5.951, 9.228], [4.051, 3.606, 7.749], [3.466, 5.83, 6.092], [6.774, 1.882, 1.38], [8.874, 6.432, 6.516], [8.274, 6.27, 3.447], [1.533, 0.362, 7.532], [6.733, 4.373, 1.93], [9.858, 4.871, 8.375], [4.996, 5.35, 3.907], [5.907, 2.546, 6.012], [2.835, 0.141, 2.909], [7.683, 7.405, 8.514], [4.174, 0.949, 7.596], [0.403, 2.845, 0.595], [2.807, 2.89, 1.533], [8.108, 3.367, 7.416], [1.948, 0.189, 0.236], [3.24, 8.974, 6.597], [4.138, 5.199, 0.904], [0.05, 6.174, 4.498], [7.995, 0.891, 6.863], [6.378, 5.841, 10.082], [4.549, 1.409, 0.147], [9.963, 1.386, 5.303], [2.185, 8.567, 8.961], [6.757, 8.617, 10.471], [1.012, 2.96, 3.548], [10.35, 7.344, 9.066], [2.644, 2.099, 9.188], [8.57, 7.012, 0.721], [6.398, 9.329, 7.394], [9.865, 8.952, 5.715], [8.184, 3.422, 9.996], [9.23, 9.584, 8.117], [9.624, 4.637, 2.165], [5.982, 7.076, 2.237], [7.192, 4.533, 4.896], [4.72, 7.17, 8.451], [3.254, 3.413, 5.2], [4.912, 2.229, 3.105], [5.078, 10.181, 4.888]], "Zr": [[1.143, 9.584, 2.046], [6.15, 0.114, 0.129], [7.71, 5.126, 8.595]]}}, "structure_relaxed_by_dft": {"cubic_cell_side_angstrom": 10.578, "positions_angstrom": {"Al": [[8.934, 5.483, 4.922], [4.645, 2.198, 8.949], [6.668, 5.444, 3.333], [10.04, 3.507, 7.242], [6.828, 6.989, 0.687], [6.317, 1.159, 2.996], [1.845, 1.95, 0.211], [5.899, 8.359, 8.809], [10.283, 6.361, 7.628], [10.264, 1.793, 3.66], [10.566, 7.965, 4.392], [9.564, 6.531, 2.126]], "Hf": [[5.928, 8.73, 3.643], [7.969, 2.561, 5.384], [1.006, 4.261, 1.884], [4.948, 3.24, 1.226], [2.916, 7.278, 7.448], [8.981, 8.667, 9.947], [8.362, 3.272, 1.412], [1.72, 5.024, 5.277], [2.897, 10.39, 9.051], [10.275, 0.166, 6.835], [2.584, 2.235, 6.966], [5.075, 4.39, 5.825], [8.244, 1.672, 8.815], [2.911, 2.031, 3.544], [3.755, 6.474, 2.476], [4.502, 5.248, 9.224], [5.957, 0.531, 6.485], [8.105, 8.362, 6.716], [1.415, 7.27, 10.328], [3.092, 9.676, 4.766]], "O": [[6.265, 1.317, 8.793], [2.319, 5.311, 3.252], [2.624, 7.819, 1.349], [0.135, 8.881, 0.348], [10.123, 1.89, 8.049], [8.682, 2.444, 3.253], [4.745, 9.63, 9.524], [1.146, 6.523, 6.694], [7.117, 8.144, 5.027], [1.502, 8.741, 4.073], [7.096, 0.902, 4.519], [1.206, 3.685, 6.787], [0.135, 0.51, 2.62], [6.026, 5.128, 7.508], [6.13, 10.139, 2.207], [4.082, 8.047, 3.779], [8.214, 0.166, 10.26], [2.495, 1.013, 5.271], [9.633, 3.963, 5.511], [0.591, 6.071, 1.129], [5.362, 3.539, 9.873], [10.088, 8.147, 2.722], [2.545, 5.943, 9.196], [4.04, 3.597, 7.74], [3.455, 5.8, 6.08], [6.766, 1.876, 1.391], [8.861, 6.437, 6.49], [8.248, 6.267, 3.442], [1.544, 0.354, 7.52], [6.739, 4.362, 1.906], [9.834, 4.866, 8.358], [4.985, 5.33, 3.882], [5.89, 2.537, 6.012], [2.882, 0.131, 2.903], [7.665, 7.393, 8.505], [4.166, 0.943, 7.597], [0.355, 2.827, 0.63], [2.778, 2.894, 1.524], [8.101, 3.337, 7.399], [1.934, 0.191, 0.246], [3.26, 8.968, 6.591], [4.113, 5.187, 0.886], [0.046, 6.162, 4.454], [7.977, 0.872, 6.841], [6.356, 5.833, 10.065], [4.534, 1.408, 0.143], [9.952, 1.397, 5.316], [2.185, 8.557, 8.935], [6.746, 8.595, 10.459], [1.013, 3.012, 3.586], [10.326, 7.344, 9.035], [2.621, 2.098, 9.182], [8.565, 6.995, 0.718], [6.385, 9.314, 7.395], [9.866, 8.945, 5.713], [8.163, 3.389, 9.971], [9.207, 9.602, 8.121], [9.598, 4.641, 2.162], [5.968, 7.06, 2.231], [7.177, 4.52, 4.881], [4.704, 7.144, 8.425], [3.254, 3.395, 5.188], [4.89, 2.236, 3.099], [5.079, 10.162, 4.873]], "Zr": [[1.162, 9.568, 2.036], [6.136, 0.105, 0.133], [7.69, 5.08, 8.597]]}}, "run_times": ["melt and quench on the learned potential PET-MAD-S 1.6 (with VASP's single points, to correct its pressure), 6 runs (99 to 104 atoms): 6,764 to 10,168 s each on 4 vCPUs (AMD EPYC).", "r²SCAN+rVV10 relaxation in VASP, 6 runs (99 to 104 atoms): 363 to 1,380 s each on 16 vCPUs (AMD EPYC, Intel Xeon).", "r²SCAN response to a field in VASP, 4 runs (99 to 104 atoms): 1,515 to 2,957 s each on 16 vCPUs (AMD EPYC).", "r²SCAN+rVV10 force constants in VASP, 4 runs (99 to 104 atoms): 674 to 920 s each on 16 vCPUs (AMD EPYC, Intel Xeon).", "r²SCAN+rVV10 elastic constants in VASP, 6 runs (99 to 104 atoms): 789 to 1,948 s each on 16 vCPUs (AMD EPYC, Intel Xeon).", "HSE06 levels in VASP, 4 runs (99 to 104 atoms): 140 to 314 s each on 16 vCPUs (AMD EPYC, Intel Xeon).", "r²SCAN optical spectrum in VASP, 4 runs (99 to 104 atoms): 395 to 985 s each on 16 vCPUs (AMD EPYC, Intel Xeon).", "r²SCAN response to a field in VASP (again, by damped steps, as the Born charges had missed their sum rule) (104 atoms): 3,103 s on 16 vCPUs (Intel Xeon)."]}